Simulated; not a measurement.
{"formula": "Zr2Ir3Al", "space_group": "P6_3/mmc", "property": "Mössbauer parameters", "of": {"nucleus": "193Ir"}, "method": {"name": "r²SCAN", "program": "dft", "known_error": "These runs use's own PAW data, which differ from the ground state's."}, "notes": ["Spin–orbit coupling is left out, which can move the gradients at and beside Ir. In our tests it moved some heavy elements' by next to nothing, and Bi's in Bi₂Se₃ by over half."], "structure": {"cell": {"a": 5.403, "c": 7.848}, "sites": [["Zr", "4f", "1/3", "2/3", 0.0587], ["Ir", "6h", 0.8304, 0.6608, 0.25], ["Al", "2a", 0, 0, 0]], "relaxed_in": "r²SCAN", "starting_structure": "a calculated one from the Open Quantum Materials Database"}, "values": {"sites": {"Ir": {"isomer_shift_mm_per_s": 0.79, "quadrupole_splitting_mm_per_s": -3.83, "Vzz_1e21_V_per_m2": -23.7, "asymmetry": 0.56, "Vzz_axis": "at right angles to c"}}}, "ground_state": {"method": "r²SCAN", "program": "dft", "energy_above_hull_meV_per_atom": 23, "magnetic_order": "none"}, "notes_on_the_results": {"notes": ["The parameters are for atoms at rest. Velocities are for the γ ray of 73 keV. The splitting has the sign of eQVzz, for the ground level's tabulated quadrupole moment Q of +751 mb (Stone, IAEA, INDC(NDS)-0833, 2021).", "By Löwdin's projections in the DFT code, Ir's d orbitals hold 8.02 electrons, and dxy + dx²−y² − (dxz + dyz)/2 − dz² is +0.12, with z along the axis of Vzz. These counts move charge from anions to cations, so they compare only between sites with like neighbours, and to about 0.03 electron. A positive imbalance makes Vzz more positive, but uneven p orbitals, which aren't counted, often outweigh it.", "The isomer shift is against Ir metal, from the density at the nucleus by a straight line that is fitted to the measured shifts of 7 sites. So few sites make the known error itself unsure, and five of them are complex ions, which we calculated in salts of our own choice."]}, "run_times": {"this_property": ["r²SCAN single point with electric field gradients (12 atoms, 1,152 k-points): 72 s on 4 vCPUs (Intel Xeon).", "r²SCAN single point with electric field gradients on a coarser k-mesh as a check (12 atoms, 567 k-points): 19 s on 4 vCPUs (Intel Xeon).", "r²SCAN single point (12 atoms, 567 k-points): 21 s on 4 vCPUs (AMD EPYC).", "Together these used 7.5 vCPU-minutes."]}}